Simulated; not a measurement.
{"formula": "BaVF5", "space_group": "P2_12_12_1", "property": "electronic permittivity and Born charges", "method": {"name": "HSE06 perturbation theory, with the ions held, on the structure from r²SCAN+U (U = 1 eV on V), in its magnetic order", "program": "dft", "known_error": "In our tests of HSE06 on 15 magnetic insulators, beside four in which it gave no value or didn't finish, the electronic permittivity was typically 6% from the measured one, and no crystal's mean error was much over 10%, except in two compounds of Eu, whose values were 20 and 51% too high."}, "notes": ["The indices and the reflectance, at normal incidence, hold well below the gap and above the vibrations, and the polarisability is by Clausius and Mossotti's relation. A single permittivity is a mean over directions, and the single index and the reflectance follow from the mean electronic permittivity. The principal indices are listed lowest first, and the birefringence is their spread.", "Tensors have x along a and y in the plane of a and b, and a Born tensor is that of the atom at its site's listed position, with a row for each direction of the field. An element's sites are numbered in the structure's order.", "The structure's stability wasn't tested in HSE06.", "The remaining notes are on the crystal's structure and ground state.", "In our tests on five chlorides and bromides, the gap in r²SCAN with a U was up to 1.5 eV too narrow. We have tested no fluoride, whose gap may be several eV too narrow.", "r²SCAN+U can choose the wrong magnetic order, or give one to a crystal that really has none."], "structure": {"cell": {"a": 5.07, "b": 5.622, "c": 14.093}, "sites": [["Ba", "4a", 0.2168, 0.1575, 0.1583], ["V", "4a", 0.198, 0.1459, 0.4141], ["F", "4a", -0.0076, 0.8701, 0.0046], ["F", "4a", 0.048, 0.8916, 0.4839], ["F", "4a", 0.0995, 0.6499, 0.1754], ["F", "4a", 0.1464, 0.0742, 0.8289], ["F", "4a", 0.1737, 0.5935, 0.8414]], "relaxed_in": "r²SCAN+U (U = 1 eV on V)", "starting_structure": "a guess, made by putting other elements into another crystal's structure, and relaxing or resizing it with learned potentials"}, "values": {"electronic_permittivity": 2.4, "refractive_index": 1.55, "principal_refractive_indices": [1.531, 1.554, 1.561], "birefringence": 0.03, "reflectance_below_the_gap": 0.046, "electronic_polarisability_Å3_per_formula_unit": 7.62, "electronic_permittivity_tensor": [[2.34, 0, 0], [0, 2.42, 0], [0, 0, 2.44]], "born_charges_e": [{"site": "Ba", "mean": 2.71, "tensor": [[2.64, -0.04, 0.07], [-0.05, 2.71, -0.01], [-0.07, -0.02, 2.77]]}, {"site": "V", "mean": 3.25, "tensor": [[3.04, -0.12, -0.3], [0.07, 3.35, -0.01], [-0.15, -0.05, 3.35]]}, {"site": "F1", "mean": -1.19, "tensor": [[-1.31, -0.34, 0.65], [-0.34, -0.95, 0.27], [0.6, 0.23, -1.3]]}, {"site": "F2", "mean": -1.19, "tensor": [[-0.93, -0.32, 0], [-0.33, -1.33, 0.29], [-0.03, 0.3, -1.3]]}, {"site": "F3", "mean": -1.15, "tensor": [[-1.14, 0, -0.21], [0, -1.12, 0], [-0.23, -0.01, -1.19]]}, {"site": "F4", "mean": -1.22, "tensor": [[-1.15, 0.4, -0.19], [0.45, -1.27, 0.32], [-0.22, 0.3, -1.24]]}, {"site": "F5", "mean": -1.21, "tensor": [[-1.16, -0.33, -0.17], [-0.36, -1.38, -0.35], [-0.17, -0.33, -1.09]]}]}, "ground_state": {"method": "r²SCAN+U", "program": "dft", "energy_above_hull_meV_per_atom": 0, "magnetic_order": "antiferromagnetic"}, "run_times": {"this_property": ["HSE06 single point (28 atoms, 12 k-points, spin-polarised): 19 min on 16 vCPUs (Intel Xeon).", "HSE06 DFPT permittivity and Born charges with their ground state (28 atoms, 12 k-points, further k-points of its own for the field's response, spin-polarised): 21 min on 32 vCPUs (Intel Xeon).", "Together these used 16 vCPU-hours."]}}